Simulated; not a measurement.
{"formula": "Y2IrSi", "space_group": "P2_1/m", "property": "relaxed structure and formation energy", "method": {"name": "r²SCAN", "program": "dft", "known_error": "On alloys and other crystals with few anions or none in our tests, it missed measured formation enthalpies by 0.05 eV per atom and volumes by 1.5% on average. Its competing phases and elements may have used any of our builds. Put on one zero, their energies agreed within 0.13 meV per atom in nine of ten, but about one magnetic run in fifty ended in another state."}, "notes": ["A learned potential took the relaxation's first steps, and DFT finished it. No distortion of lower symmetry was looked for, except any that an order of spins or orbitals brings, so the crystal may be unstable against one.", "The values with spin–orbit coupling rest on a further run, with no atom moved. All the others leave it out.", "The hull is built from a list of measured and predicted phases of these elements, in the same method. Most of those were relaxed by a learned potential and then loosely by DFT, which in a few left the potential's cell as it was.", "In our tests the cohesive energies of 22 transition metals missed by 0.4 eV per atom on average, and a compound carries its elements' errors in proportion.", "The states at the Fermi level are averaged over about 0.1 eV.", "A label such as Y1 counts that element's sites, in the structure's order.", "The formation energy is relative to hcp Y (ferromagnetic in r²SCAN, unlike the real metal; the moments lower that metal by about 40 meV per Y atom), fcc Ir and diamond Si."], "structure": {"cell": {"a": 5.597, "b": 4.151, "c": 8.029, "beta": 108.32}, "sites": [["Y", "2e", 0.1956, 0.25, 0.4142], ["Y", "2e", 0.7274, 0.25, 0.9382], ["Ir", "2e", 0.1629, 0.25, 0.7778], ["Si", "2e", 0.6426, 0.25, 0.2873]], "relaxed_in": "r²SCAN", "before_relaxation": {"source": "a calculated one from the Alexandria database", "space_group": "P2_1/m", "cell": {"a": 5.626, "b": 4.159, "c": 8.029, "beta": 108.77}, "sites": [["Y", "2e", 0.1985, 0.25, 0.4152], ["Y", "2e", 0.7261, 0.25, 0.937], ["Ir", "2e", 0.1595, 0.25, 0.7791], ["Si", "2e", 0.6418, 0.25, 0.2885]]}}, "values": {"formation_energy_eV_per_atom": -0.918, "energy_above_hull_meV_per_atom": 59, "cohesive_energy_eV_per_atom": 5.93, "band_gap_eV": 0.0, "states_at_fermi_level_per_eV_per_atom": 0.61, "unenhanced_sommerfeld_coefficient_mJ_per_K2_per_mol_of_atoms": 1.43, "density_g_per_cm3": 7.47, "volume_Å3_per_atom": 22.14, "magnetic_order": "none", "formation_energy_with_spin_orbit_eV_per_atom": -0.915, "band_gap_with_spin_orbit_eV": 0.0, "states_at_fermi_level_with_spin_orbit_per_eV_per_atom": 0.62, "dimensions_of_bonding": 3, "is_polar": false, "nearest_neighbours_Å": {"Ir–Si": 2.47, "Y–Si": 2.94}, "neighbours": {"Y1": "4 Si (1 at 2.94, 1 at 2.98 and 2 at 3.08 Å), 3 Ir (2 at 2.96 and 1 at 2.98 Å) and 4 Y (2 at 3.59 and 2 at 3.64 Å)", "Y2": "3 Si (1 at 2.99 and 2 at 3.08 Å), 4 Ir (2 at 3.00, 1 at 3.01 and 1 at 3.09 Å) and 6 Y (2 at 3.56, 2 at 3.64 and 2 at 3.66 Å)", "Ir": "2 Si at 2.47 Å (114° apart) and 7 Y at 2.96 to 3.09 Å", "Si": "2 Ir at 2.47 Å (114° apart) and 7 Y at 2.94 to 3.08 Å"}, "lowest_mixture_of_other_formulas": [{"formula": "Y3Ir2Si2", "space_group": "Cmcm", "share_of_atoms": 0.636, "formation_energy_eV_per_atom": -1.074, "structure_is_by_analogy": true}, {"formula": "Y5Ir3", "space_group": "P4/ncc", "share_of_atoms": 0.182, "formation_energy_eV_per_atom": -0.832, "structure_is_from": "the Materials Project"}, {"formula": "Y5Si3", "space_group": "P6_3/mcm", "share_of_atoms": 0.182, "formation_energy_eV_per_atom": -0.784, "structure_is_from": "the Materials Project"}], "energy_above_that_mixture_meV_per_atom": 59}, "notes_on_the_results": {"notes": ["Another structure of this formula, one from Alexandria in space group Amm2, lies 15 meV per atom below the crystal. That structure has a formation energy of −0.933 eV per atom and 22.0 Å³ per atom, and is listed with 4 atoms in its primitive cell. On its own mesh of k-points, that structure's gap is zero in r²SCAN.", "No lower state came from starting with parallel or opposed spins."]}, "run_times": {"relaxation_and_ground_state": ["The learned potential PET-MAD, first guess at the structure, which DFT may not use (8 atoms): 13 s on 4 vCPUs (AMD EPYC).", "r²SCAN single point, 10 runs (8 atoms): from 10 s (240 k-points, light settings) to 34 s (200 k-points, spin-polarised, light settings) on 4 vCPUs, summing to 3.7 min.", "r²SCAN single point, 3 runs: from 8 s (8 atoms, 480 k-points) to 21 s (16 atoms, 108 k-points, spin-polarised, light settings) on 16 vCPUs (Intel Xeon), summing to 43 s.", "r²SCAN relaxation (8 atoms, 240 k-points, 7 steps): 15 s on 16 vCPUs (Intel Xeon).", "r²SCAN single point with band energies (8 atoms, 240 k-points, bands at 344 k-points): 8 s on 16 vCPUs (Intel Xeon).", "r²SCAN single point with density of states (8 atoms, 120 k-points, 960-point k-mesh for the density of states): 12 s on 16 vCPUs (Intel Xeon).", "r²SCAN+SOC single point with density of states (8 atoms, 120 k-points, 960-point k-mesh for the density of states): 34 s on 16 vCPUs (Intel Xeon).", "Together these used 46 vCPU-minutes."]}}